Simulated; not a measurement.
{"reaction": "P(iPr)3 → PH(iPr)2 + propene", "what": "β-Hydride elimination from iPr in triisopropylphosphine, in the gas", "ligands": {"iPr": "isopropyl"}, "about": "Each species is calculated as one uncharged molecule in vacuum, in its lowest form found, whatever its form in a real solid, liquid or vapour. Molecules are chosen to fill series, and some have never been made.", "series": ["β-Hydride elimination from iPr in M(iPr)3, in the gas", "β-Hydride elimination from X in PX3, in the gas"], "method": {"program": "The DFT code, in Gaussian basis sets, with all electrons and scalar relativity (X2C).", "structures": "Shapes, conformers and spins were searched with the learned potential OrbMol-v2. The lowest few of each spin were then relaxed in PBE0-D3(BJ), which also gave the harmonic vibrations. That used x2c-TZVPPall on C and H, and the energies' basis on other atoms.", "energies": "Single points on those structures, each with a search for lower electronic states, in x2c-TZVPPall (quadruple zeta from K on) with added diffuse functions, and with no counterpoise correction. Open shells are unrestricted, and so is a singlet where that lowers it. Each species has the spin that is lowest in ωB97M-V, which is the main method. ωB97M(2) is a double hybrid.", "CCSD(T)": "On restricted Hartree–Fock orbitals, in x2c-TZVPPall, plus MP2's change on going to x2c-QZVPPall with added diffuse functions. Hf to Hg instead have cc-pwCVTZ-PP and cc-pwCVQZ-PP, with core potentials. The valence is correlated, with any shells just under it, and the rest is frozen. It isn't extrapolated to a complete basis.", "thermal_terms": "An ideal gas at 1 bar, of rigid rotors with PBE0-D3(BJ)'s unscaled harmonic vibrations. The entropy of modes under about 100 cm⁻¹ is damped by Grimme's formula. Only one conformer counts, so entropies and free energies of floppy molecules are rough. All the methods share these terms, and the spin–orbit shift.", "charges_and_bond_orders": "Intrinsic charges and spin populations come from the DFT code's own form of intrinsic atomic orbitals, and bond orders are Wiberg–Mayer indices in similar orbitals.", "spin_orbit_coupling": "Only degenerate radicals' first-order lowering is counted, from their PBE0 orbitals, or for a free atom from the DFT code's built-in PBE atom."}, "check_against_measurements": "This kind of step is unchecked, as the check had no such case. On 16 measured enthalpies of reductive elimination (of H2, CH4, SiH4 or a halogen, mostly from groups 13 and 14), ωB97M-V is off by a mean of 11 kJ/mol (3.7%), and passes the marks that were set beforehand.", "check_of_the_search": "Of 139 random reactions that were searched again, with 2.5 times the effort and other random starts, 0 of 263 species and 2 of 32 saddles came out over 4 kJ/mol lower. The largest fall in a barrier was 41 kJ/mol (13%). The reaction enthalpies moved by a mean of 0.1 kJ/mol (0.04%). That leaves out 1 whose repeat hadn't ended.", "products_less_reactants": {"enthalpy_at_298_K_kJ_per_mol": {"ωB97M-V": 89.8, "PBE0-D3(BJ)": 98.5, "r²SCAN-D4": 88.4, "ωB97M(2)": 90.8, "CCSD(T)": 87.7}, "agreement": "The 5 values agree on its sign. They span 11 kJ/mol, or 12% of ωB97M-V's.", "its_parts_kJ_per_mol": {"ωB97M-V electronic energy": 104.6, "spin–orbit shift": 0.0, "PBE0-D3(BJ) zero-point energy": -17.1, "heating to 298 K": 2.3}, "PBE0-D3(BJ)_entropy_at_298_K_J_per_mol_K": 190, "ωB97M-V_Gibbs_energy_at_1_bar_kJ_per_mol": {"298 K": 33, "500 K": -5, "700 K": -43}, "D3(BJ)_dispersion's_part_of_PBE0's_value_kJ_per_mol": 22.4}, "barrier": {"path": "One step, in the reactant's spin, in which a hydrogen moves from the ligand's β carbon to the centre, through a four-membered ring. No other mechanism was searched, and one may be faster.", "search": "It's the lowest found in 32 tries with the learned potential OrbMol-v2, refined in PBE0-D3(BJ). Only the potential's own saddle, which lies close by, was followed downhill to both sides.", "check_against_measurements": "This reaction counts as unchecked, as the check had too few cases like it. A check on 9 measured activation energies (of β-hydride elimination from alkyls of B, Al and Ga, and of the decay of SiH4, Si2H6 and GeH4) missed its marks, as only 5 gave a saddle in PBE0. With ωB97M-V added for such saddles, 9 of the same cases give one, and ωB97M-V is off by a mean of 10 kJ/mol (6.3%), and most on Si2H6, whose saddle lies under its products. Its changes between like molecules are 83% off, and too few are clear for a verdict.", "from_the_separate_reactants_to_the_saddle_without_tunnelling": {"enthalpy_at_298_K_kJ_per_mol": {"ωB97M-V": 302.2, "PBE0-D3(BJ)": 280.2, "r²SCAN-D4": 271.4, "ωB97M(2)": 301.2, "CCSD(T)": 297.3}, "agreement": "The 5 values agree on its sign. They span 31 kJ/mol, or 10% of ωB97M-V's.", "its_parts_kJ_per_mol": {"ωB97M-V electronic energy": 320.0, "spin–orbit shift": 0.0, "PBE0-D3(BJ) zero-point energy": -18.4, "heating to 298 K": 0.6}, "PBE0-D3(BJ)_entropy_at_298_K_J_per_mol_K": 4, "ωB97M-V_Gibbs_energy_at_1_bar_kJ_per_mol": {"298 K": 301, "500 K": 300, "700 K": 300}, "D3(BJ)_dispersion's_part_of_PBE0's_value_kJ_per_mol": -0.3}, "saddle_in_PBE0-D3(BJ)": {"imaginary_wavenumber_cm⁻¹": 987, "breaking": [{"bond": "C–H", "length_Å": 1.958, "order": 0.14}, {"bond": "P–C", "length_Å": 1.812, "order": 0.94}], "forming": [{"bond": "P–H", "length_Å": 1.455, "order": 0.8}], "moving_hydrogen's_intrinsic_charge_e": 0.07, "centre's_intrinsic_charge_e": 0.88, "atoms_Å": "P 0.000 0.000 0.000; C -2.347 -0.335 1.545; C -0.922 -0.840 1.365; C -0.149 -0.820 2.676; H -2.856 -0.944 2.296; H -2.352 0.698 1.892; H -2.928 -0.391 0.624; H -0.980 -1.879 1.024; H -0.040 0.202 3.035; H -0.680 -1.410 3.427; H 0.850 -1.245 2.560; C 0.773 -2.520 -1.028; C -0.062 -1.299 -1.376; C -1.486 -1.653 -1.778; H 1.785 -2.245 -0.723; H 0.855 -3.191 -1.887; H 0.324 -3.094 -0.213; H 0.418 -0.776 -2.212; H -1.489 -2.305 -2.657; H -2.073 -0.766 -2.027; H -2.006 -2.186 -0.979; C -0.172 2.135 0.992; C -0.724 1.631 -0.319; C -0.252 2.306 -1.593; H -0.907 2.408 1.745; H 0.605 2.888 0.875; H 1.063 0.633 0.766; H -1.813 1.552 -0.309; H 0.838 2.365 -1.617; H -0.633 3.330 -1.622; H -0.585 1.787 -2.497"}}, "rates": {"method": "Transition-state theory for this one path, with no tunnelling or recrossing. It's capped where the step or its reverse would outrun the collisions of hard spheres 5 Å across. It's the forward rate alone, in the high-pressure limit, so a small molecule at a reactor's pressure can be far slower, and a surface far faster. The rates aren't checked against measurements, and an error of 10 kJ/mol changes one 8-fold at 300 °C. The methods share their entropies, whose error can be tenfold too, and isn't in the spread.", "200 °C": {"log10_of_the_rate_per_s": {"ωB97M-V": -20.2, "PBE0-D3(BJ)": -17.8, "r²SCAN-D4": -16.8, "ωB97M(2)": -20.1, "CCSD(T)": -19.6}, "spread_across_methods_in_powers_of_ten": 3.4, "in_ωB97M-V": {"set_by": "the saddle", "ΔH_kJ_per_mol": 303, "log10_of_the_prefactor_of_exp(−ΔH/RT)_per_s": 13.2}}, "300 °C": {"log10_of_the_rate_per_s": {"ωB97M-V": -14.3, "PBE0-D3(BJ)": -12.3, "r²SCAN-D4": -11.5, "ωB97M(2)": -14.2, "CCSD(T)": -13.8}, "spread_across_methods_in_powers_of_ten": 2.8, "in_ωB97M-V": {"set_by": "the saddle", "ΔH_kJ_per_mol": 303, "log10_of_the_prefactor_of_exp(−ΔH/RT)_per_s": 13.3}}, "400 °C": {"log10_of_the_rate_per_s": {"ωB97M-V": -10.1, "PBE0-D3(BJ)": -8.4, "r²SCAN-D4": -7.7, "ωB97M(2)": -10.1, "CCSD(T)": -9.8}, "spread_across_methods_in_powers_of_ten": 2.4, "in_ωB97M-V": {"set_by": "the saddle", "ΔH_kJ_per_mol": 303, "log10_of_the_prefactor_of_exp(−ΔH/RT)_per_s": 13.4}}}, "species": [{"species": "P(iPr)3", "name": "triisopropylphosphine", "formula": "C9H21P", "spin": "singlet", "starts_relaxed": {"by the learned potential": 32, "by DFT, until clearly higher": 2}, "in_PBE0-D3(BJ)": {"bonds_to_the_centre": [{"ligand": "iPr", "count": 1, "distances_Å": {"P–C": 1.876}, "bond_order": 0.94, "relaxed_force_constant_N_per_m": 245, "ligand's_intrinsic_charge_e": -0.16}, {"ligand": "iPr", "count": 2, "distances_Å": {"P–C": 1.865}, "bond_order": 0.94, "relaxed_force_constant_N_per_m": 256, "ligand's_intrinsic_charge_e": -0.16}], "angles_degrees": {"C–P–C": [103, 104]}, "centre's_charge_e": {"intrinsic": 0.47, "Bader": 1.39}, "dipole_moment_D": 1.37, "highest_filled_level_eV": -6.04, "orbital_gap_eV": 5.84, "zero_point_energy_kJ_per_mol": 745.6, "entropy_at_298_K_J_per_mol_K": 482, "strongest_harmonic_infrared_bands_[cm⁻¹,km/mol]": [[3037, 160], [3043, 55], [3103, 83], [3108, 83], [3126, 102]], "atoms_Å": "P 0.000 0.000 0.000; C -2.503 -0.377 1.439; C -1.047 -0.810 1.329; C -0.346 -0.690 2.679; H -3.018 -0.988 2.186; H -2.588 0.662 1.763; H -3.045 -0.476 0.500; H -1.030 -1.868 1.045; H -0.299 0.350 3.010; H -0.884 -1.255 3.446; H 0.677 -1.062 2.631; C 0.342 -2.378 -1.381; C -0.377 -1.039 -1.502; C -1.839 -1.235 -1.871; H 1.403 -2.244 -1.163; H 0.251 -2.948 -2.309; H -0.087 -2.991 -0.584; H 0.113 -0.482 -2.308; H -1.924 -1.757 -2.829; H -2.376 -0.289 -1.961; H -2.354 -1.845 -1.126; C -0.637 2.574 0.768; C -0.891 1.590 -0.368; C -0.404 2.176 -1.687; H -1.147 3.522 0.576; H 0.432 2.781 0.866; H -0.987 2.199 1.731; H -1.967 1.405 -0.441; H 0.685 2.269 -1.696; H -0.823 3.175 -1.833; H -0.697 1.568 -2.544"}}, {"species": "PH(iPr)2", "name": "diisopropylphosphine", "formula": "C6H15P", "spin": "singlet", "starts_relaxed": {"by the learned potential": 32, "by DFT, until clearly higher": 3}, "in_PBE0-D3(BJ)": {"bonds_to_the_centre": [{"ligand": "H", "count": 1, "distances_Å": {"P–H": 1.424}, "bond_order": 0.96, "relaxed_force_constant_N_per_m": 320, "ligand's_intrinsic_charge_e": -0.04}, {"ligand": "iPr", "count": 2, "distances_Å": {"P–C": 1.861}, "bond_order": 0.96, "relaxed_force_constant_N_per_m": 260, "ligand's_intrinsic_charge_e": -0.14}], "angles_degrees": {"C–P–C": [104], "C–P–H": [96, 97]}, "centre's_charge_e": {"intrinsic": 0.32, "Bader": 1.43}, "dipole_moment_D": 1.43, "highest_filled_level_eV": -6.53, "orbital_gap_eV": 6.31, "zero_point_energy_kJ_per_mol": 519.1, "entropy_at_298_K_J_per_mol_K": 407, "strongest_harmonic_infrared_bands_[cm⁻¹,km/mol]": [[2360, 66], [3036, 129], [3104, 54], [3111, 62], [3121, 74]], "atoms_Å": "P 0.000 0.000 0.000; H 0.342 1.367 0.206; C -0.222 0.674 -2.649; C -1.106 0.285 -1.470; C -2.224 1.291 -1.264; H -0.814 0.757 -3.565; H 0.570 -0.057 -2.820; H 0.252 1.644 -2.475; H -1.543 -0.697 -1.685; H -1.818 2.271 -0.997; H -2.915 0.989 -0.476; H -2.807 1.412 -2.182; C -1.989 -1.433 1.296; C -1.181 -0.151 1.428; C -0.380 -0.134 2.723; H -2.644 -1.567 2.161; H -1.331 -2.305 1.240; H -2.617 -1.432 0.403; H -1.861 0.704 1.426; H 0.191 0.791 2.833; H 0.326 -0.967 2.758; H -1.044 -0.222 3.587"}}, {"species": "propene", "name": "propene", "formula": "C3H6", "smiles": "C=CC", "spin": "singlet"}], "run_times": ["search over shapes, conformers and spins, with the learned potential OrbMol-v2, 3 runs (9 to 31 atoms): 18 to 128 s each on 4 vCPUs (AMD EPYC).", "PBE0-D3(BJ) relaxations and vibrations, in the DFT code (31 atoms): 135 s on 16 vCPUs (AMD EPYC).", "single points in four functionals, with PBE0's charges and bond orders, in the DFT code, 2 runs (31 atoms): 128 to 142 s each on 16 vCPUs (AMD EPYC).", "PBE0-D3(BJ) relaxations and vibrations, in the DFT code (22 atoms): 122 s on 8 vCPUs (AMD EPYC).", "single points in four functionals, with PBE0's charges and bond orders, in the DFT code (22 atoms): 84 s on 8 vCPUs (AMD EPYC).", "PBE0-D3(BJ) relaxations and vibrations, in the DFT code (9 atoms): 12 s on 4 vCPUs (AMD EPYC).", "single points in four functionals, with PBE0's charges and bond orders, in the DFT code (9 atoms): 27 s on 4 vCPUs (AMD EPYC).", "CCSD(T) in a triple-zeta basis, and MP2 in a quadruple-zeta one, in the DFT code, 2 runs (31 atoms): 37 to 38 s each on one H200.", "CCSD(T) in a triple-zeta basis, and MP2 in a quadruple-zeta one, in the DFT code (22 atoms): 443 s on 16 vCPUs (AMD EPYC).", "CCSD(T) in a triple-zeta basis, and MP2 in a quadruple-zeta one, in the DFT code (9 atoms): 7 s on 8 vCPUs (AMD EPYC).", "search for the saddle point, with the learned potential OrbMol-v2 (31 atoms): 693 s on 4 vCPUs (AMD EPYC).", "PBE0-D3(BJ) saddle search and vibrations, in the DFT code (31 atoms): 112 s on 16 vCPUs (AMD EPYC)."]}